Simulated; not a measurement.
{"material": "amorphous Si₈₂Al₁₀P₈ oxide", "nominal_atomic_percent": {"Al": 3.34, "O": 66.56, "P": 2.68, "Si": 27.42}, "how_its_cells_were_made": "The learned potential PET-MAD-S 1.6 cooled 6 melts of about 100 atoms (starting temperature 4100 to 4500 K) at 91 to 99 K/ps, with its pressure corrected to DFT's, to 45% of their starting temperature, and then to 300 K in a few ps. VASP, in r²SCAN+rVV10 without spin, then relaxed each glass's atoms and volume at 0 K. Springs kept the hot anions from pairing. So fast a quench leaves more disorder than a real glass has, and the composition may really crystallise or unmix.", "cell": "Number 2 of 6. One cell's values scatter about the glass's.", "atoms_in_the_cell": {"Al": 4, "O": 67, "P": 2, "Si": 28}, "structure": {"method": "A learned potential's quench, last relaxed in r²SCAN+rVV10 by our DFT code.", "cubic_cell_side_angstrom": 11.413, "positions_angstrom": {"Al": [[3.71, 5.78, 6.46], [3.75, 10.55, 3.75], [9.83, 6.75, 6.02], [10.85, 4.35, 5.65]], "O": [[4.17, 10.32, 10.88], [7.03, 7.59, 1.02], [0.38, 4.07, 8.68], [4.0, 0.82, 8.05], [1.48, 6.36, 9.0], [11.26, 0.95, 4.38], [10.29, 9.21, 3.04], [6.98, 5.9, 4.26], [5.2, 3.3, 0.04], [3.91, 10.08, 2.09], [8.83, 0.59, 9.92], [6.74, 1.06, 11.27], [6.91, 4.09, 6.21], [6.4, 11.19, 9.06], [9.41, 8.47, 0.61], [0.37, 9.41, 0.73], [7.64, 9.46, 7.71], [5.31, 7.47, 3.03], [1.8, 0.52, 6.22], [3.27, 7.99, 9.73], [10.89, 7.58, 4.99], [1.16, 4.9, 1.75], [11.15, 5.72, 6.87], [1.75, 6.89, 0.1], [11.21, 7.09, 1.8], [3.92, 2.38, 6.32], [3.59, 9.36, 5.0], [4.59, 7.95, 0.45], [11.38, 4.39, 4.07], [2.31, 0.13, 3.7], [4.44, 1.05, 1.07], [4.39, 5.62, 4.86], [11.15, 0.07, 1.89], [4.98, 9.67, 7.25], [5.1, 0.11, 4.22], [5.13, 5.59, 1.31], [10.75, 1.77, 8.67], [9.54, 9.77, 5.62], [2.11, 0.02, 0.57], [6.27, 0.9, 6.45], [10.0, 4.28, 1.73], [7.6, 9.87, 10.99], [5.75, 8.69, 9.52], [7.05, 10.01, 5.27], [3.52, 5.3, 10.5], [0.4, 2.49, 2.33], [9.31, 1.7, 2.58], [1.75, 2.17, 8.09], [8.01, 3.48, 3.94], [6.67, 2.29, 2.07], [7.47, 4.97, 8.44], [10.16, 2.73, 10.99], [8.49, 4.71, 10.88], [9.21, 5.1, 5.53], [5.93, 2.92, 8.11], [8.08, 7.22, 10.08], [7.57, 0.92, 4.23], [11.02, 5.37, 11.09], [11.3, 0.29, 10.73], [5.08, 5.21, 7.55], [2.23, 4.91, 6.89], [5.66, 7.77, 5.6], [11.24, 2.9, 6.55], [3.44, 7.44, 6.86], [8.37, 7.58, 6.23], [0.61, 9.95, 4.96], [6.03, 5.56, 10.35]], "P": [[6.3, 4.35, 7.6], [0.31, 2.7, 7.98]], "Si": [[10.22, 1.33, 10.19], [5.53, 6.67, 4.43], [7.98, 8.32, 11.34], [3.66, 11.04, 0.85], [7.39, 11.36, 10.34], [2.58, 6.62, 10.17], [5.52, 7.17, 1.48], [2.81, 1.41, 7.07], [6.17, 9.74, 8.33], [8.12, 9.18, 6.18], [9.91, 4.26, 0.1], [4.34, 8.6, 6.18], [4.45, 8.78, 10.5], [5.74, 1.93, 0.78], [0.59, 11.0, 0.62], [10.67, 8.59, 1.6], [1.05, 5.38, 7.84], [5.14, 1.7, 7.24], [7.84, 2.07, 3.16], [0.03, 4.04, 2.53], [10.85, 1.3, 2.84], [1.16, 0.04, 4.78], [7.74, 4.68, 4.92], [10.68, 9.13, 4.63], [7.56, 5.69, 9.98], [0.58, 6.08, 0.82], [6.44, 0.08, 5.02], [4.9, 4.87, 11.29]]}}, "density": {"method": "The volume that VASP's r²SCAN+rVV10 gave after the learned potential's quench.", "known_error": "It was 4% from the measured density (root mean square) in 45 oxide glasses and dense films.", "g_per_cm3": 2.27}, "thermal_conductivity": {"method": "Calculated by the harmonic theory of Allen and Feldman, in r²SCAN+rVV10 without spin, by our plane-wave PAW DFT code. That relaxed the cell's atoms again at its volume, to 0.003 eV/Å, and found its force constants by perturbation theory, at 500 eV and Γ. They were interpolated to 4×4×4 wavevectors, with the long-ranged forces of the Born charges. A mode's diffusivity sums its couplings to the others by the heat flux, and we gave that sum's delta function a Gaussian's standard deviation of 1.5 meV, which is four spacings of the lower half of the modes. The modes have Bose–Einstein statistics, and the structure is frozen at every temperature. Anharmonicity, the long free paths of sound waves, any electrons' heat and a film's interfaces are left out.", "known_error": "It usually reads low, and it failed its check on films. For about 55 bulk oxide glasses at room temperature, it gave a median 0.8 of the measured value, and 0.65 to 1.1 for eight in ten. About a quarter of those were measured as diffusivities, which we multiplied by our own heat capacities. For 19 oxide and nitride films the median was 0.8 too, but that range was 0.5 to 1.6, and it predicted the changes between one laboratory's films no better than assuming none. In–Zn and In–Ga–Zn oxides read 0.45 to 0.75, and no oxide of Hf or Zr could be checked. Other temperatures are nearly unchecked, and the cold values can be much lower still, as Si₃N₄'s was at 100 K.", "at_300_k_w_per_m_k": 0.976, "along_x_y_and_z_at_300_k_w_per_m_k": [1.01, 1.04, 0.876], "by_temperature_w_per_m_k": {"100 K": 0.49, "150 K": 0.68, "200 K": 0.811, "250 K": 0.905, "300 K": 0.976, "400 K": 1.07, "500 K": 1.13, "600 K": 1.17}}, "dielectric_response": {"method": "Perturbation theory in r²SCAN+rVV10 by our DFT code, on a shifted 2×2×2 mesh, with the ions' part from the harmonic modes at Γ. One soft mode can dominate that part in a cell.", "known_error": "These weren't themselves checked against measurements. In 356 oxide cells both constants were a median 2% above those of a method in VASP, whose static constant erred by about 25% against measured oxides. That one was 1.6 to 1.8 times too high for five of nine films with much La or Zr, and only 0.4 to 0.6 of the four highest measured constants, those of Nb₂O₅, SrTa₂O₆, LaLuO₃ and a bismuth borate.", "electronic_dielectric_constant": 2.18, "static_dielectric_constant": 3.99, "mean_born_charges_e": {"Al": 2.62, "O": -1.61, "P": 3.55, "Si": 3.22}}, "run_times": ["r²SCAN+rVV10 relaxation, perturbation theory with a field and Allen–Feldman sums in our DFT code (101 atoms): 427 s on 16 vCPUs (AMD EPYC)."]}